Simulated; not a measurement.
{"property": "cleavage", "host": "PtSi", "host_structure": "MnP-type", "plane": "(0 0 1)", "series": ["The cleavage of MnP-type PtSi", "The cleavage of MnP-type crystals on (0 0 1)"], "definition": "The work of separation is the energy to part the crystal at a cut, per unit area, and so is the sum of the two new faces' energies. The rigid one moves the two sides apart with no atom relaxed, and the traction is its slope with the opening. The cut is the one with the lowest relaxed work that was found in the plane's own cell, and the lowest work also counts any wider cell that was searched. Griffith's toughness is the stress intensity at which a sharp mode-I crack on this plane releases the lowest work, by anisotropic elasticity in plane strain. It is given as a range over the directions of the crack's front. It leaves out lattice trapping and plastic flow, so a ductile metal's real toughness is far higher. The z axis is the plane's normal, so a slab's upper face is (0 0 1).", "method": "r²SCAN in VASP 6.6.1 (a patched build), on 24 atoms that are 17.9 Å thick, in a cell of 3.61 × 5.61 Å, with about 12.5 Å of vacuum once they're apart. The learned potential PET-MAD ranked 6 cuts of the plane's own cell, and searched the lowest for other forms, in 104 relaxations from shakes and bursts of heat. It searched 3 doubled cells likewise, for reconstructions and stepped cuts, in 1046 more. r²SCAN then relaxed the starts that are listed, and every value and structure here is DFT's. No atom was added or removed, and a reconstruction of a longer period would be missed. Proposed forms in which a layer peels off were left out, since in a metastable crystal they begin another phase. So were clean faces on which the search's heat or hard shakes had put an atom on another element's site, or sunk one metal below another, which takes diffusion. The slab's middle, with 6 of its atoms, was held as in the crystal. The rest was relaxed on 24 k-points, and the energy is on 72 k-points, with Methfessel–Paxton smearing of 0.2 eV and, where its faces differ, a dipole correction. A relaxation had that only if the slab has a gap and its two vacuum levels differ by over 1 eV. The closed cell has the same points in the plane, and its cut was opened by lengthening its third vector, with fewer points along that as it opens, which can move the curve's tail by up to 3% of the work. All values are from plane waves to 600 eV and the PAW datasets Pt_sv_GW and Si. Stresses were corrected for the basis's Pulay stress. Moments, parallel on each face, were tried on any d elements among the atoms that lose bonds. A magnetic state is given if it's over 4 meV lower, so where moments are just setting in, a traction can be too high by a few per cent of the peak. PBEsol, RPBE and r²SCAN+rVV10 repeated the key energies, and the traction at r²SCAN's peak, as single points on its structures, strained to their own lattices, but for r²SCAN+rVV10, which is on r²SCAN's. The other functionals had the starting moments of r²SCAN's magnetic states, and tried no others. Bader's charges are from critic2. Neighbours are listed out to 2.95 Å, or to 1.22 times the nearest one's distance if that is more, and gaps are those on the k-mesh. There is no spin–orbit coupling, zero-point motion or temperature.", "known_errors": "The main method missed its check against published measurements, most of them taken from abstracts or at second hand: Griffith's toughness was off by 64% (1.3 MPa√m) at the median of 12 measured planes of metallic crystals, and too low in 9, as plastic flow adds to the real one, and the order was right in 60% of the pairs whose measurements differ by over 30%. The plane of lowest toughness was one that is seen to cleave most readily in 36 of 47 crystals. In a sample of planes, a finer k-mesh or a thicker slab moved the work by under 1%, but by 3% where a face reconstructs deeply. Single points in a second code, our DFT code, on the same structures gave most works within 2%, and all within about 4%. With dispersion a slab still attracts its images: twice the vacuum raised such functionals' works by up to 0.013 J/m², which is 3% of a layered crystal's. A harder search of the wider cells was then added wherever a wider form competes, except in metallic elements, but such a plane may have a still lower one. The traction is that of the cut of the lowest rigid work, and on the learned potential another cut's peak is over 10% lower in 4% of planes.", "doubts": ["Some of these results are doubtful; see the notes after them."], "rigid_work_of_separation_J_per_m2": {"r2SCAN": 3.65, "PBEsol": 3.8, "RPBE": 2.92, "r2SCAN+rVV10": 4.23}, "relaxed_work_of_separation_J_per_m2": {"r2SCAN": 3.18, "PBEsol": 3.42, "RPBE": 2.52, "r2SCAN+rVV10": 3.76}, "relaxed_work_of_separation_in_a_wider_cell_J_per_m2": {"r2SCAN": 2.78, "PBEsol": 3.11, "RPBE": 2.17, "r2SCAN+rVV10": 3.38}, "agreement_on_the_lowest_work": "The methods span 1.21 J/m², or 42% of their mean size.", "peak_traction_GPa": {"r2SCAN": 26.6, "PBEsol": 27.3, "RPBE": 22.9, "r2SCAN+rVV10": 28.0}, "agreement_on_the_traction": "The methods span 5.1 GPa, or 19% of their mean size.", "opening_at_the_peak_r2SCAN_ang": 0.52, "cut": {"bonds_broken_in_the_cell": "2 Pt–Si of 2.42 Å, 2 Pt–Si of 2.54 Å, 2 Si–Si of 2.87 Å, 2 Pt–Pt of 2.93 Å", "outermost_atoms": "1 Si on both faces", "gap_between_its_atomic_planes_ang": 0.98, "bonds_broken_per_nm2": 39.5, "rigid_work_per_broken_bond_r2SCAN_eV": 0.58}, "perfect_crystal_r2SCAN": {"space_group": "Pnma (62)", "conventional_cell_to_which_the_indices_refer": {"a_ang": 5.612, "b_ang": 3.61, "c_ang": 5.952}, "atoms": [{"element": "Si", "neighbours_ang": "1 Pt at 2.416, 2 Pt at 2.439, 1 Pt at 2.535, 2 Pt at 2.665, 2 Si at 2.867", "bader_charge_e": 1.19}, {"element": "Pt", "neighbours_ang": "1 Si at 2.416, 2 Si at 2.439, 1 Si at 2.535, 2 Si at 2.665, 2 Pt at 2.884, 2 Pt at 2.931", "bader_charge_e": -1.19}]}, "rigid_opening_r2SCAN": {"columns": ["opening_ang", "energy_J_per_m2", "traction_GPa"], "rows": ["0 | 0.0 | 0.07", "0.15 | 0.128 | 15.5", "0.3 | 0.429 | 23.5", "0.45 | 0.807 | 26.4", "0.52 | 0.992 | 26.6", "0.6 | 1.203 | 26.3", "0.8 | 1.703 | 23.3", "1.05 | 2.226 | 18.4", "1.4 | 2.765 | 12.6", "1.9 | 3.226 | 6.29", "2.6 | 3.492 | 2.0", "3.6 | 3.602 | 0.56", "apart | 3.648 | –"]}, "starts_on_the_coarser_mesh_r2SCAN": [{"start": "the rigid cut", "work_J_per_m2": 3.18, "ended": "as the one given"}, {"start": "the rigid cut", "cut": {"bonds_broken_in_the_cell": "4 Pt–Si of 2.44 Å, 4 Pt–Si of 2.66 Å, 2 Si–Si of 2.87 Å, 2 Pt–Pt of 2.93 Å", "outermost_atoms": "1 Si on both faces", "shape": "the sides interlock by 0.98 Å"}, "work_J_per_m2": 5.17}, {"start": "the rigid cut", "cut": {"bonds_broken_in_the_cell": "2 Pt–Si of 2.42 Å, 4 Pt–Si of 2.66 Å, 2 Pt–Pt of 2.88 Å, 4 Pt–Pt of 2.93 Å", "outermost_atoms": "1 Pt on both faces", "shape": "the sides interlock by 0.67 Å"}, "work_J_per_m2": 3.46}, {"start": "the potential's lowest", "work_J_per_m2": 3.18}, {"start": "the potential's lowest", "work_J_per_m2": 3.18}, {"start": "a shake of the best", "work_J_per_m2": 3.18}, {"start": "the potential's lowest", "cells": 2, "work_J_per_m2": 2.78, "ended": "as the one given"}, {"start": "the potential's lowest", "cells": 2, "cut": "another, which is stepped", "work_J_per_m2": 2.8}], "relaxed_slab_r2SCAN": {"work_function_eV": 4.89, "outermost_atoms_of_either_face": [{"element": "Si", "depth_ang": 0.0, "moved_outwards_ang": 0.03, "moved_sideways_ang": 0.07, "neighbours_ang": "2 Pt at 2.435, 2 Pt at 2.661", "bader_charge_e": 0.78}, {"element": "Pt", "depth_ang": 0.9, "moved_outwards_ang": -0.2, "moved_sideways_ang": 0.04, "neighbours_ang": "2 Si at 2.356, 1 Si at 2.376, 2 Si at 2.661, 1 Pt at 2.763, 1 Pt at 2.905", "bader_charge_e": -1.28}, {"element": "Pt", "depth_ang": 1.29, "moved_outwards_ang": 0.07, "moved_sideways_ang": 0.03, "neighbours_ang": "1 Si at 2.420, 2 Si at 2.435, 2 Si at 2.582, 1 Pt at 2.763, 1 Pt at 2.905", "bader_charge_e": -1.11}, {"element": "Si", "depth_ang": 1.9, "moved_outwards_ang": 0.12, "moved_sideways_ang": 0.13, "neighbours_ang": "2 Pt at 2.356, 1 Pt at 2.419, 2 Pt at 2.582, 1 Pt at 2.700", "bader_charge_e": 1.34}], "structure": {"cell_ang": [[3.61, 0.0, 0.0], [0.0, 5.612, 0.0], [0.0, 0.0, 29.4]], "atoms_ang": ["Si -2.708 1.738 6.217", "Pt -0.903 0.002 7.115", "Pt -0.903 2.736 7.511", "Si -2.708 4.480 8.119", "Si -0.903 1.049 9.247", "Pt -2.708 2.838 9.895", "Pt -2.708 5.648 10.553", "Si -0.903 3.822 11.203", "Si -2.708 1.801 12.198", "Pt -0.903 -0.038 12.864", "Pt -0.903 2.768 13.532", "Si -2.708 4.613 14.195", "Si -0.903 0.999 15.178", "Pt -2.708 2.844 15.840", "Pt -2.708 5.650 16.508", "Si -0.903 3.811 17.174", "Si -2.708 1.790 18.169", "Pt -0.903 -0.036 18.819", "Pt -0.903 2.774 19.477", "Si -2.708 4.563 20.125", "Si -0.903 1.132 21.253", "Pt -2.708 2.876 21.861", "Pt -2.708 5.610 22.257", "Si -0.903 3.874 23.155"]}}, "slab_in_the_wider_cell_r2SCAN": {"cell": "5.61 × 7.22 Å", "sort": "a reconstruction of the same cut", "work_function_eV": 5.0, "outermost_atoms_of_the_upper_face": [{"element": "Si", "depth_ang": 0.0, "neighbours_ang": "2 Pt at 2.486, 1 Si at 2.575, 2 Pt at 2.767", "bader_charge_e": 0.56}, {"element": "Si", "depth_ang": 0.2, "neighbours_ang": "4 Pt at 2.515, 1 Si at 2.757", "bader_charge_e": 0.78}, {"element": "Pt", "depth_ang": 1.01, "neighbours_ang": "1 Si at 2.381, 1 Si at 2.396, 1 Si at 2.485, 1 Si at 2.520, 1 Si at 2.539, 1 Pt at 2.831", "bader_charge_e": -1.22}, {"element": "Pt", "depth_ang": 1.02, "neighbours_ang": "1 Si at 2.380, 1 Si at 2.397, 1 Si at 2.486, 1 Si at 2.519, 1 Si at 2.539, 1 Pt at 2.830", "bader_charge_e": -1.22}, {"element": "Pt", "depth_ang": 1.43, "neighbours_ang": "1 Si at 2.398, 1 Si at 2.431, 1 Si at 2.471, 1 Si at 2.510, 1 Si at 2.767, 1 Pt at 2.830, 1 Pt at 2.868, 1 Pt at 2.938", "bader_charge_e": -1.01}], "outermost_atoms_of_the_lower_face": [{"element": "Si", "depth_ang": 0.0, "neighbours_ang": "2 Pt at 2.486, 1 Si at 2.577, 2 Pt at 2.764", "bader_charge_e": 0.56}, {"element": "Si", "depth_ang": 0.2, "neighbours_ang": "1 Pt at 2.504, 3 Pt at 2.519, 1 Si at 2.757", "bader_charge_e": 0.78}, {"element": "Pt", "depth_ang": 1.01, "neighbours_ang": "1 Si at 2.380, 1 Si at 2.394, 1 Si at 2.486, 1 Si at 2.524, 1 Si at 2.539, 1 Pt at 2.829", "bader_charge_e": -1.22}, {"element": "Pt", "depth_ang": 1.01, "neighbours_ang": "1 Si at 2.381, 1 Si at 2.398, 1 Si at 2.486, 1 Si at 2.516, 1 Si at 2.538, 1 Pt at 2.831", "bader_charge_e": -1.21}, {"element": "Pt", "depth_ang": 1.41, "neighbours_ang": "1 Si at 2.401, 1 Si at 2.434, 1 Si at 2.469, 1 Si at 2.504, 1 Si at 2.765, 1 Pt at 2.829, 1 Pt at 2.875, 1 Pt at 2.938", "bader_charge_e": -1.01}], "structure": {"cell_ang": [[0.0, 5.612, 0.0], [-7.22, 0.0, 0.0], [0.0, 0.0, 29.4]], "atoms_ang": ["Si -2.729 1.057 6.291", "Pt -0.606 -0.040 7.102", "Pt -1.261 2.683 7.502", "Si -2.723 4.583 8.094", "Si -0.853 1.011 9.223", "Pt -2.719 2.803 9.978", "Pt -2.700 5.622 10.495", "Si -0.885 3.843 11.173", "Si -2.708 1.786 12.198", "Pt -0.903 -0.038 12.864", "Pt -0.903 2.768 13.532", "Si -2.708 4.613 14.195", "Si -0.903 0.999 15.178", "Pt -2.708 2.844 15.840", "Pt -2.708 5.650 16.508", "Si -0.902 3.800 17.166", "Si -2.684 1.766 18.199", "Pt -0.902 -0.072 18.762", "Pt -0.903 2.738 19.478", "Si -2.658 4.611 20.145", "Si -0.906 1.851 21.783", "Pt -3.047 2.928 21.856", "Pt -2.398 5.652 22.270", "Si -0.905 3.943 23.285", "Si 0.888 1.670 6.089", "Pt 2.379 -0.041 7.104", "Pt 3.021 2.683 7.527", "Si 0.882 3.762 7.593", "Si 2.659 0.993 9.230", "Pt 0.897 2.873 9.895", "Pt 0.901 5.684 10.610", "Si 2.679 3.849 11.175", "Si 0.902 1.811 12.207", "Pt 2.708 -0.038 12.864", "Pt 2.708 2.768 13.532", "Si 0.903 4.613 14.195", "Si 2.708 0.999 15.178", "Pt 0.903 2.844 15.840", "Pt 0.903 5.650 16.508", "Si 2.708 3.826 17.174", "Si 0.879 1.768 18.198", "Pt 2.706 -0.010 18.877", "Pt 2.708 2.809 19.393", "Si 0.852 4.612 20.147", "Si 2.704 1.028 21.278", "Pt 1.235 2.929 21.856", "Pt 0.586 5.653 22.272", "Si 2.705 4.555 23.081"]}}, "notes_on_the_results": {"doubts": ["In r²SCAN this structure is unstable, or nearly so, even with no load: its lowest phonon is 0.87i THz at Γ, and its stiffness's least eigenvalue 54 GPa. So the values are those of a crystal that may distort only as far as its cell and symmetry allow.", "The real crystal is stable. "]}, "run_times": ["r²SCAN relaxation of the crystal, in VASP (8 atoms): 4,678 s on 32 vCPUs (AMD EPYC).", "a search of cuts and their faces on the learned potential PET-MAD (24 atoms): 532 s on 16 vCPUs (Intel Xeon).", "r²SCAN relaxation of a slab, in VASP, 9 runs (24 to 48 atoms): 710 to 3,849 s each on 32 vCPUs (AMD EPYC, Intel Xeon).", "r²SCAN trial of moments, in VASP, 4 runs (24 to 48 atoms): 536 to 2,491 s each on 32 vCPUs (AMD EPYC).", "r²SCAN relaxation of a slab, from a shake, in VASP (24 atoms): 782 s on 32 vCPUs (Intel Xeon).", "r²SCAN single point of a slab, in VASP, 7 runs (24 to 48 atoms): 211 to 2,968 s each on 32 vCPUs (AMD EPYC).", "r²SCAN single point of the closed cell, in VASP (24 atoms): 410 s on 32 vCPUs (AMD EPYC).", "r²SCAN single point of a partly opened cut, in VASP, 11 runs (24 atoms): 213 to 533 s each on 32 vCPUs (AMD EPYC, Intel Xeon).", "PBEsol relaxation of the crystal, in VASP (8 atoms): 160 s on 32 vCPUs (AMD EPYC).", "PBEsol single point of the closed cell, in VASP (24 atoms): 191 s on 32 vCPUs (AMD EPYC).", "PBEsol single point of a slab, in VASP, 4 runs (24 to 48 atoms): 218 to 1,692 s each on 32 vCPUs (AMD EPYC, Intel Xeon).", "PBEsol single point of a partly opened cut, in VASP (24 atoms): 161 s on 32 vCPUs (AMD EPYC).", "RPBE relaxation of the crystal, in VASP (8 atoms): 227 s on 32 vCPUs (AMD EPYC).", "RPBE single point of the closed cell, in VASP (24 atoms): 151 s on 32 vCPUs (AMD EPYC).", "RPBE single point of a slab, in VASP, 4 runs (24 to 48 atoms): 239 to 1,360 s each on 32 vCPUs (AMD EPYC, Intel Xeon).", "RPBE single point of a partly opened cut, in VASP (24 atoms): 250 s on 32 vCPUs (AMD EPYC).", "r²SCAN+rVV10 single point of the closed cell, in VASP (24 atoms): 415 s on 32 vCPUs (Intel Xeon).", "r²SCAN+rVV10 single point of a slab, in VASP, 4 runs (24 to 48 atoms): 480 to 3,521 s each on 32 vCPUs (AMD EPYC, Intel Xeon).", "r²SCAN+rVV10 single point of a partly opened cut, in VASP (24 atoms): 485 s on 32 vCPUs (AMD EPYC).", "a search of faces in a wider cell on the learned potential PET-MAD, 6 runs (48 atoms): 490 to 1,479 s each on 16 vCPUs (AMD EPYC, Intel Xeon).", "r²SCAN phonons and stiffness of the unstrained crystal, in VASP (32 atoms): 6,744 s on 32 vCPUs (AMD EPYC)."]}